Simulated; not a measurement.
{"formula": "CaIr4In2Ge4", "space_group": "I-42m", "property": "Mössbauer parameters", "of": {"nucleus": "193Ir"}, "method": {"name": "r²SCAN", "program": "dft", "known_error": "These runs use's own PAW data, which differ from the ground state's."}, "notes": ["Spin–orbit coupling is left out, which can move the gradients at and beside Ir and In. In our tests it moved some heavy elements' by next to nothing, and Bi's in Bi₂Se₃ by over half.", "The remaining notes are on the crystal's structure and ground state.", "In an intermetallic compound, boride, carbide or silicide of a transition metal, the gap in r²SCAN can be too wide as well as too narrow.", "With spin–orbit coupling a gap in r²SCAN is usually too narrow, so it needn't be nearer the real one than the gap without."], "values": {"sites": {"Ir": {"isomer_shift_mm_per_s": -0.33, "quadrupole_splitting_mm_per_s": -2.5, "Vzz_1e21_V_per_m2": -15.8, "asymmetry": 0.39, "Vzz_axis": "at 15° to its shortest bond (to Ge)"}}}, "structure": {"cell": {"a": 6.902, "c": 8.755}, "sites": [["Ca", "2a", 0, 0, 0], ["Ir", "8i", 0.1598, 0.1598, 0.3989], ["In", "4c", 0, 0.5, 0], ["Ge", "8i", 0.1807, 0.1807, 0.6959]], "relaxed_in": "r²SCAN", "starting_structure": "a guess, made by putting other elements into another crystal's structure, and relaxing or resizing it with learned potentials"}, "ground_state": {"method": "r²SCAN", "program": "dft", "energy_above_hull_meV_per_atom": 0, "magnetic_order": "none"}, "notes_on_the_results": {"notes": ["The parameters are for atoms at rest. Velocities are for the γ ray of 73 keV. The splitting has the sign of eQVzz, for the ground level's tabulated quadrupole moment Q of +751 mb (Stone, IAEA, INDC(NDS)-0833, 2021).", "By Löwdin's projections in the DFT code, Ir's d orbitals hold 8.11 electrons, and dxy + dx²−y² − (dxz + dyz)/2 − dz² is +0.01, with z along the axis of Vzz. These counts move charge from anions to cations, so they compare only between sites with like neighbours, and to about 0.03 electron. A positive imbalance makes Vzz more positive, but uneven p orbitals, which aren't counted, often outweigh it.", "The isomer shift is against Ir metal, from the density at the nucleus by a straight line that is fitted to the measured shifts of 7 sites. So few sites make the known error itself unsure, and five of them are complex ions, which we calculated in salts of our own choice."]}, "run_times": {"this_property": ["r²SCAN single point with electric field gradients (11 atoms, 192 k-points): 28 s on 4 vCPUs (Intel Xeon).", "r²SCAN single point (11 atoms, 192 k-points): 23 s on 4 vCPUs (AMD EPYC).", "Together these used 3.4 vCPU-minutes."]}}